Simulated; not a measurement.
{"formula": "PbCd2F6", "space_group": "C2/m", "property": "band gap", "method": {"name": "HSE06, without phonons or spin–orbit coupling, but for the values that name the coupling", "program": "dft"}, "notes": ["The change that spin–orbit coupling makes to the gap is from HSE06 made self-consistent with it.", "In our tests on five halides of Tl or Pb, HSE06's gap with the coupling was 0.4 to 1.0 eV narrower than the measured one.", "Coordinates of k are in the reciprocal axes of the conventional cell."], "structure": {"cell": {"a": 11.454, "b": 4.214, "c": 7.635, "beta": 121.12}, "sites": [["Pb", "2a", 0, 0, 0], ["Cd", "4i", 0.1774, 0, 0.6128], ["F", "4i", 0.0166, 0, 0.6901], ["F", "4i", 0.2569, 0, 0.3849], ["F", "4i", 0.359, 0, 0.9157]], "relaxed_in": "r²SCAN", "starting_structure": "a calculated one from the Alexandria database"}, "values": {"band_gap_eV": 4.54, "gap_type": "indirect", "valence_top_at": "zone-boundary point k = (0.5, 0.5, −0.5)", "conduction_bottom_at": "zone-boundary point k = (0, 0, 0.5)", "least_direct_gap_eV": 5.6, "least_direct_gap_at": "zone-boundary point k = (0, 0, 0.5)", "band_gap_with_spin_orbit_eV": 4.43, "least_direct_gap_with_spin_orbit_eV": 5.5}, "ground_state": {"method": "r²SCAN", "program": "dft", "energy_above_hull_meV_per_atom": 66, "band_gap_eV": 3.57, "band_gap_with_spin_orbit_eV": 3.48, "magnetic_order": "none"}, "notes_on_the_results": {"on_the_method": {"known_error": "In our tests on ten ionic halides to which it gave 4 to 6 eV, HSE06 was 1.1 to 2.6 eV narrower than the measured band gap."}}, "run_times": {"this_property": ["HSE06 single point with band energies, 2 runs (9 atoms): 14 s (30 k-points, bands at 1 k-point) and 15 s (36 k-points, bands at 2 k-points) on 16 vCPUs.", "HSE06+SOC single point with band energies (9 atoms, 30 k-points, bands at 1 k-point): 68 s on 16 vCPUs (Intel Xeon).", "Together these used 26 vCPU-minutes."]}}